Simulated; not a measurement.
{"formula": "FeRh2Pt8", "space_group": "C2/m", "property": "electric field gradients and quadrupole couplings", "method": {"name": "r²SCAN", "program": "dft", "known_error": "These runs use the DFT code's usual PAW data, as the ground state did."}, "notes": ["The gradients are for atoms at rest. Vzz is the tensor's principal value of largest size. A site's number counts its element's sites in the structure's order.", "Spin–orbit coupling is left out, which can move the gradients at and beside Pt. In our tests it moved some heavy elements' by next to nothing, and Bi's in Bi₂Se₃ by over half.", "The gradients are those of the magnetic state, whose order, uneven filling of the orbitals or slight distortion can give a site a gradient or an asymmetry that the structure's symmetry forbids. Where it makes a site's atoms differ, the largest is given.", "The remaining notes are on the crystal's structure and ground state.", "r²SCAN puts the magnetic metals Cr, Fe and Co too low in energy beside many of their compounds, so one that has been made can seem unstable, most of all where that element is among its competing phases.", "The magnetic orders were compared without spin–orbit coupling, which is strong on Rh, and can change which is lowest.", "r²SCAN can give a metal moments that are too large, or that the real one lacks, and can choose the wrong order."], "caution": "Some of these results are doubtful; see the notes after them.", "structure": {"cell": {"a": 14.056, "b": 3.898, "c": 6.175, "beta": 105.4}, "sites": [["Fe", "2a", 0, 0, 0], ["Rh", "4i", 0.2763, 0, 0.3697], ["Pt", "4i", 0.0921, 0, 0.4435], ["Pt", "4i", 0.1809, 0, 0.9136], ["Pt", "4i", 0.3654, 0, 0.8197], ["Pt", "4i", 0.4544, 0, 0.27]], "relaxed_in": "r²SCAN", "starting_structure": "a calculated one from the Alexandria database"}, "values": {"sites": {"Fe": {"Vzz_1e21_V_per_m2": -0.61, "asymmetry": 0.27}, "Rh": {"Vzz_1e21_V_per_m2": -1.0, "asymmetry": 0.02}, "Pt1": {"Vzz_1e21_V_per_m2": 1.12, "asymmetry": 0.98}, "Pt2": {"Vzz_1e21_V_per_m2": 1.39, "asymmetry": 0.22, "Vzz_axis": "towards a neighbouring Rh"}, "Pt3": {"Vzz_1e21_V_per_m2": 2.13, "asymmetry": 0.94, "Vzz_axis": "at 87° to its shortest bond (to Pt)"}, "Pt4": {"Vzz_1e21_V_per_m2": 1.22, "asymmetry": 0.06, "Vzz_axis": "at 30° to its shortest bond (to Rh)"}}}, "ground_state": {"method": "r²SCAN", "program": "dft", "energy_above_hull_meV_per_atom": 15, "magnetic_order": "ferromagnetic"}, "notes_on_the_results": {"notes": ["At Pt1, a coarser mesh of k-points changes the gradient by 10%.", "At Pt2, a coarser mesh of k-points changes the gradient by 6%.", "At Pt3, a coarser mesh of k-points changes the gradient by 5%.", "At Pt4, a coarser mesh of k-points changes the gradient by 12%.", "By Löwdin's projections in the DFT code, Pt2's d orbitals hold 8.94 electrons, and dxy + dx²−y² − (dxz + dyz)/2 − dz² is −0.01, with z along the axis of Vzz; Pt3's d orbitals hold 8.94 electrons, and dxy + dx²−y² − (dxz + dyz)/2 − dz² is −0.05, with z along the axis of Vzz; Pt4's d orbitals hold 8.96 electrons, and dxy + dx²−y² − (dxz + dyz)/2 − dz² is −0.01, with z along the axis of Vzz. These counts move charge from anions to cations, so they compare only between sites with like neighbours, and to about 0.03 electron. A positive imbalance makes Vzz more positive, but uneven p orbitals, which aren't counted, often outweigh it.", "The gradient at Pt1, Pt2, Pt3 and Pt4 is what is left of large parts that cancel.", "At Fe and Rh, a coarser mesh of k-points may change the gradient by up to a quarter, or by 0.04 × 10²¹ V/m² where it is small.", "We haven't compared a gradient at Pt1, Pt2, Pt3 and Pt4 with measurement, so the known error doesn't cover it.", "Where the asymmetry is near 1, Vzz's sign and axis say little."]}, "run_times": {"this_property": ["r²SCAN single point with electric field gradients (11 atoms, 1,280 k-points, spin-polarised): 2.5 min on 16 vCPUs (Intel Xeon).", "r²SCAN single point with electric field gradients on a coarser k-mesh as a check (11 atoms, 600 k-points, spin-polarised): 58 s on 16 vCPUs (Intel Xeon).", "r²SCAN single point (11 atoms, 600 k-points, spin-polarised): 2.6 min on 16 vCPUs (Intel Xeon).", "Together these used 97 vCPU-minutes."]}}